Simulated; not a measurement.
{"formula": "FeGa2Se2S2", "space_group": "C2", "property": "Bader charges", "method": {"name": "r²SCAN, with Bader's analysis of the density", "program": "our DFT code", "known_error": "In our tests on over 100 crystals, our DFT code's and VASP's mean charges of an element differed by 0.01 e in the median, and by about 0.3 e at most, in perchlorates, where our DFT code's match a calculation with all the electrons."}, "notes": ["A Bader charge is not an oxidation state: in a salt it's usually smaller, and in an alloy it also counts how the atoms share the space.", "Our own script averages the atoms' charges, and gives any maximum of the density on a bond between two like atoms of a non-metal or metalloid to those atoms.", "The remaining notes are on the crystal's structure and ground state.", "r²SCAN can choose the wrong magnetic order, or give one to a crystal that really has none."], "caution": "The crystal's structure or ground state is in some doubt; see the notes after the results.", "values": {"mean_charges_e": {"Fe": 1.03, "Ga": 1.19, "Se": -0.77, "S": -0.94}, "mean_basin_volumes_Å3": {"Fe": 14.2, "Ga": 13.6, "Se": 31.1, "S": 28.1}}, "structure": {"cell": {"a": 7.714, "b": 10.479, "c": 5.458, "beta": 133.68}, "sites": [["Fe", "2a", 0, 0, 0], ["Ga", "2a", 0, 0.492, 0], ["Ga", "2b", 0, 0.7375, 0.5], ["Se", "4c", 0.2355, 0.359, 0.4987], ["S", "4c", 0.2394, 0.6184, 0.9896]], "relaxed_in": "r²SCAN", "starting_structure": "a calculated one from the Open Quantum Materials Database"}, "ground_state": {"method": "r²SCAN", "program": "our DFT code", "energy_above_hull_meV_per_atom": 18, "magnetic_order": "antiferromagnetic"}, "notes_on_the_results": {"notes": ["The remaining notes are on the crystal's structure and ground state.", "Without a U, the gap in r²SCAN of a compound with moments on an open d shell can be several times too narrow."]}, "run_times": {"this_property": ["Our DFT code, r²SCAN single point with Bader charges (14 atoms, 128 k-points, spin-polarised): 81 s on 16 vCPUs (AMD EPYC)."]}}